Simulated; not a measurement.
{"formula": "LaY3O6", "space_group": "C2", "property": "point defect", "of": {"defect": "Mg on Y's site", "site": ["Y", "4c", 0.2415, 0.2789, 0.7386]}, "method": {"name": "r²SCAN supercell at one k-point, searched from several starting structures in PBEsol, corrected for its size, and set against HSE06's band edges", "program": "VASP 6.6.1, with our DFT code for the band edges and the permittivity, and pydefect 0.10.1 for the correction", "known_error": "Twenty-four acceptors' levels were 0.26 eV from measured ones on average, and mostly too deep, and localised holes were up to 0.8 eV too deep; formation energies were 0.5 eV off for Schottky and Frenkel pairs, nearly all in halides, and a like calculation of neutral oxygen vacancies was 0.8 eV off."}, "notes": ["The remaining notes are on the crystal's structure and ground state.", "The gap in r²SCAN is typically 20 to 30% too narrow, by our tests."], "caution": "Some of these results are doubtful; see the notes after them.", "values": {"host_band_gap_eV": 5.19, "stable_charges": [1, 0, -1], "transition_levels": [{"charges": "+1/0", "above_valence_band_eV": null, "below_conduction_band_eV": null}, {"charges": "0/-1", "above_valence_band_eV": 1.12, "below_conduction_band_eV": 4.07, "kind": "hole localised at the defect"}], "formation_energy_with_fermi_level_at_valence_band_top_eV": {"+1": 1.76, "0": 2.45, "-1": 3.57}, "formation_energy_with_fermi_level_in_mid_gap_eV": 0.98, "growth_for_these_energies": {"favours_the_defect": "most", "chemical_potentials_from_elements_at_0_K_eV": {"Mg": -4.85, "Y": -8.03}, "in_equilibrium_with": ["the phases into which the crystal would decompose, in its place", "O₂ gas at 1000 K and 1 bar", "solid Y₂O₃ from the Materials Project", "solid MgO from the Materials Project"]}, "unpaired_electrons": {"+1": 0, "0": 1, "-1": 0}, "capture_of_a_carrier": {"charge_before": 0, "captures": "electron", "zero_phonon_line_eV": 4.07, "relaxation_energy_eV": 1.29, "mean_phonon_energy_meV": 53, "huang_rhys_factor": 24.3, "classical_barrier_to_nonradiative_capture_eV": 1.49, "emission_peak_if_radiative_eV": 2.78, "emission_width_at_300_K_eV": 0.7}}, "structure": {"cell": {"a": 15.293, "b": 10.789, "c": 10.785, "beta": 134.85}, "sites": [["La", "2a", 0, 0, 0], ["La", "2a", 0, 0.4939, 0], ["La", "4c", 0.03, 0.7764, 0.2831], ["Y", "2b", 0, 0.0609, 0.5], ["Y", "2b", 0, 0.5543, 0.5], ["Y", "4c", 0.0344, 0.2758, 0.7812], ["Y", "4c", 0.2415, 0.2789, 0.7386], ["Y", "4c", 0.2485, 0.5261, 0.9667], ["Y", "4c", 0.2487, 0.0262, 0.5339], ["Y", "4c", 0.2497, 0.2742, 0.249], ["O", "4c", 0.1056, 0.4049, 0.7045], ["O", "4c", 0.114, 0.1517, 0.0087], ["O", "4c", 0.1152, 0.1755, 0.4747], ["O", "4c", 0.1156, 0.9096, 0.5266], ["O", "4c", 0.1232, 0.3699, 0.2684], ["O", "4c", 0.1227, 0.6482, 0.2189], ["O", "4c", 0.123, 0.6698, 0.7568], ["O", "4c", 0.1317, 0.8761, 0.993], ["O", "4c", 0.1519, 0.1361, 0.7811], ["O", "4c", 0.1534, 0.6302, 0.5256], ["O", "4c", 0.1565, 0.4112, 0.0219], ["O", "4c", 0.1591, 0.9171, 0.2917]], "relaxed_in": "r²SCAN", "starting_structure": "a guess, made by putting other elements into another crystal's structure, and relaxing or resizing it with learned potentials"}, "ground_state": {"method": "r²SCAN", "program": "our DFT code", "energy_above_hull_meV_per_atom": 22, "magnetic_order": "none"}, "notes_on_the_results": {"notes": ["Charges from +3 to −1 were calculated, in a supercell of 80 atoms whose images lie 10.8 Å apart. There, at one mean-value k-point, away from Γ, VASP relaxed 16 defect structures with PBEsol, and then, with r²SCAN, the best at each charge that the defect held. A relaxation stops, often at its first step in the second functional, once it is predicted to gain under 4 meV more in the first or 8 meV in the second, and that gain is counted. One that runs out of steps may have up to 50 meV left. The size correction (after Kumagai and Oba) uses a static permittivity of 14.0 to 14.2 by axis. Of three sites it is on the one that is lowest at a charge of −1, by 0.05 and 0.07 eV in PBEsol. Its other charges were started only there, and on another site its levels may differ. Of the seven sites that Y has, only three were calculated.", "Aligned by the mean electrostatic potential, HSE06's valence-band top lies 0.72 eV below r²SCAN's, and its conduction-band bottom 0.29 eV above r²SCAN's, whose gap is 4.18 eV with the supercell's settings. Unless it is said below, a deep level stays put while those edges move, so its depth changes by that edge's shift.", "The level (+1/0) isn't settled, since if the localised hole comes out too deep, it comes out too near the valence band. The crossing (+1/−1) doesn't depend on that, and lies 0.91 eV above the valence-band top. At the level (0/−1) the hole is localised on a pair of O that were 2.85 Å apart. Its energy is taken from the orbital that it empties, in the distorted cell with that orbital filled, since r²SCAN would spread it out, and moves with the valence-band top from r²SCAN to HSE06.", "At a charge of −1, it has 6 O at 2.19 to 2.32 Å, where Y had 6 O at 2.27 to 2.31 Å. At a charge of +1, it has 6 O at 2.03 to 2.37 Å, where Y had 6 O at 2.27 to 2.31 Å, and lies 0.3 Å off the site, and 2 O atoms have moved 0.7 Å towards the defect's site, and two O have formed a bond of 1.55 Å. At a charge of 0 the defect has the localised hole. It is shared by two O, which close from 2.85 to 2.46 Å and hold 40% of its orbital each.", "These energies put the crystal 22 meV per atom above its competing phases of other formulas, which is within the functional's error, so it is taken as level with them, which narrows the chemical potentials' range or fixes them.", "At a charge of 0 the defect can capture an electron from the conduction-band bottom, which frees 4.07 eV. The atoms then move, by 2.4 amu^½ Å in mass-weighted distance, and give 1.29 eV to phonons, so the emission peaks at 2.78 eV. Of that relaxation, 0.32 eV is the correction for the cell's size, mostly for the ions' polarisation beyond it. The motion and its forces are only those within the cell. By the forces that set off that motion, the phonons' mean energy is 53 meV, and so the Huang–Rhys factor is 24. That makes the band 0.62 eV wide at half its height in the cold, and 0.70 eV at 300 K. The two states' parabolas cross 1.5 eV up, which is the classical barrier to capture without light. Any error in HSE06's gap passes into these energies. Stiff modes rule the phonons' mean energy, so the Huang–Rhys factor is a lower bound. The electron is taken from its band's edge, though by this method it first traps itself in this crystal, by 0.42 eV, which would lower the zero-phonon line by as much. In our tests in GaN, this method's emission peaks were 0.15 to 0.9 eV too low.", "Much of the conduction-band bottom lies on La, whose 4f levels r²SCAN misplaces, so the defect's levels are less sure than usual.", "By this method a hole also traps itself in the perfect crystal, by 0.58 eV, so no more than the rest of its depth binds it to the defect.", "These numbers aren't settled, and are only for information. Counted from the valence-band top, the runs put the level (+1/0) at 0.69 eV.", "O₂ is taken as no richer than at 1000 K and 1 bar, and all else is at 0 K. With the Fermi level less than 1.62 eV below the conduction-band bottom its energy is below zero, so it would form until it had pushed the Fermi level back.", "The charge 0 is stable by only 0.22 eV, which is within this method's error, so it may not be stable at all. This Mg has no valence electron left to give once the defect's charge is −1, so at +1 the further holes are on the host's atoms. Only the nearest neighbours are listed, so longer bonds may be left out. HSE06 often makes so wide a gap too narrow, by a few tenths of an eV or, in the widest, by over 2 eV, so levels may lie further from one edge or both than is given, and one just inside the true gap may be missed. The edges' error also passes into the formation energies of charged states, and of those with a shallow or localised carrier."]}, "run_times": {"this_property": ["Our DFT code, r²SCAN single point (40 atoms, 24 k-points): 25 s on 16 vCPUs (Intel Xeon).", "Our DFT code, HSE06 single point with band energies (40 atoms, 2×2×2 k-mesh, bands at 1 k-point): 6.3 min on 16 vCPUs (Intel Xeon).", "Our DFT code, r²SCAN single point with band energies (40 atoms, 3×3×3 k-mesh, bands at 4 k-points): 33 s on 16 vCPUs (Intel Xeon).", "Our DFT code, r²SCAN DFPT Γ-point phonons, permittivity and Born charges with their ground state (40 atoms, 24 k-points, further k-points of its own for the field's response): 4.6 min on 16 vCPUs (AMD EPYC).", "pydefect, finite-size charge corrections, 22 runs: 2 to 8 s each on 4 vCPUs, summing to 67 s.", "Its runs, timed or not, include those on the perfect crystal, and any on an element, but not those behind its hull of competing phases."]}}